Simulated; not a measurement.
{"series": "Responses to fields and strains: ZnO with n Na on cation sites and n Al on cation sites, in a cell of 48 formula units, stress-free", "what_changes": "the number n", "about": "These values are gathered from the members' own records, and the series may have further members that aren't given here. A pair of members is compared in the methods that have both. The methods disagree on it if two put it in opposite orders, each by more than any stated margin, and it's otherwise too close to tell if one is within that margin. Signs are counted likewise. A percentage is null where the mean size is within the margin. Agreement between methods doesn't show that they're right.", "quantities": [{"quantity": "the wurtzite phase's static permittivity along c", "methods_and_checks": ["DFT, for one domain at 0 K, from structures that the learned potential PET-MAD proposed. Each functional has its own relaxations. Against measurements, the static permittivity of stress-free cells in r²SCAN+rVV10 had errors of +12 to +18% (2 values) in ZnO and its alloys."], "members": [{"member": "n = 0 (Zn48O48)", "r²SCAN+rVV10": 9.52, "r²SCAN": 9.65, "PBEsol": 10.86, "LDA": 10.11, "HSE06": 9.04}, {"member": "n = 2 (Zn44Na2Al2O48)", "r²SCAN+rVV10": 9.32, "r²SCAN": 9.45, "PBEsol": 10.49, "LDA": 9.8, "HSE06": 8.95}, {"member": "n = 4 (Zn40Na4Al4O48)", "r²SCAN+rVV10": 9.49, "r²SCAN": 9.61, "PBEsol": 10.61, "LDA": 9.97, "HSE06": 9.19}, {"member": "n = 8 (Zn32Na8Al8O48)", "note": "Its own record lists a doubt. In PBEsol the wurtzite phase's gap is under 0.6 eV, where a functional's error in the gap can weigh heavily on the responses.", "r²SCAN+rVV10": 9.0, "r²SCAN": 9.19, "PBEsol": 10.04, "LDA": 9.37, "HSE06": 8.99}, {"member": "n = 12 (Zn24Na12Al12O48)", "r²SCAN+rVV10": 8.62, "r²SCAN": 8.72, "PBEsol": 9.49, "LDA": 8.97, "HSE06": 8.67}], "agreement": {"margin": 0.05, "all methods": {"on_each_member's_sign": {"agree": 5, "disagree": 0}, "on_each_pair's_order": {"agree": 7, "disagree": 1, "too_close_to_tell": 2}}, "r²SCAN against r²SCAN+rVV10": {"on_each_member's_sign": {"agree": 5, "disagree": 0}, "on_each_pair's_order": {"agree": 9, "disagree": 0, "too_close_to_tell": 1}, "mean_difference": 0.134, "mean_absolute_difference_as_percent_of_the_mean_size": 1.5, "mean_absolute_difference_in_changes_between_members_as_percent_of_their_mean_size": 8.3}, "PBEsol against r²SCAN+rVV10": {"on_each_member's_sign": {"agree": 5, "disagree": 0}, "on_each_pair's_order": {"agree": 9, "disagree": 0, "too_close_to_tell": 1}, "mean_difference": 1.11, "mean_absolute_difference_as_percent_of_the_mean_size": 12.1, "mean_absolute_difference_in_changes_between_members_as_percent_of_their_mean_size": 46.7}, "LDA against r²SCAN+rVV10": {"on_each_member's_sign": {"agree": 5, "disagree": 0}, "on_each_pair's_order": {"agree": 9, "disagree": 0, "too_close_to_tell": 1}, "mean_difference": 0.454, "mean_absolute_difference_as_percent_of_the_mean_size": 4.9, "mean_absolute_difference_in_changes_between_members_as_percent_of_their_mean_size": 25.8}, "HSE06 against r²SCAN+rVV10": {"on_each_member's_sign": {"agree": 5, "disagree": 0}, "on_each_pair's_order": {"agree": 7, "disagree": 0, "too_close_to_tell": 3}, "mean_difference": -0.222, "mean_absolute_difference_as_percent_of_the_mean_size": 2.6, "mean_absolute_difference_in_changes_between_members_as_percent_of_their_mean_size": 62.0}}}, {"quantity": "the wurtzite phase's e33, in C/m²", "methods_and_checks": ["DFT, for one domain at 0 K, from structures that the learned potential PET-MAD proposed. Each functional has its own relaxations. Against measurements, the constants e of stress-free cells in r²SCAN+rVV10 had errors of +9 to +43% (3 values) in ZnO and its alloys."], "members": [{"member": "n = 0 (Zn48O48)", "r²SCAN+rVV10": 1.33, "r²SCAN": 1.26, "PBEsol": 1.25, "LDA": 1.32, "HSE06": 1.16}, {"member": "n = 2 (Zn44Na2Al2O48)", "r²SCAN+rVV10": 1.3, "r²SCAN": 1.23, "PBEsol": 1.21, "LDA": 1.29, "HSE06": 1.14}, {"member": "n = 4 (Zn40Na4Al4O48)", "r²SCAN+rVV10": 1.33, "r²SCAN": 1.24, "PBEsol": 1.24, "LDA": 1.35, "HSE06": 1.11}, {"member": "n = 8 (Zn32Na8Al8O48)", "note": "Its own record lists a doubt. In PBEsol the wurtzite phase's gap is under 0.6 eV, where a functional's error in the gap can weigh heavily on the responses.", "r²SCAN+rVV10": 1.21, "r²SCAN": 1.1, "PBEsol": 1.09, "LDA": 1.24, "HSE06": 0.94}, {"member": "n = 12 (Zn24Na12Al12O48)", "r²SCAN+rVV10": 1.33, "r²SCAN": 1.26, "PBEsol": 1.25, "LDA": 1.36, "HSE06": 1.37}], "agreement": {"margin": 0.015, "all methods": {"on_each_member's_sign": {"agree": 5, "disagree": 0}, "on_each_pair's_order": {"agree": 6, "disagree": 2, "too_close_to_tell": 2}}, "r²SCAN against r²SCAN+rVV10": {"on_each_member's_sign": {"agree": 5, "disagree": 0}, "on_each_pair's_order": {"agree": 6, "disagree": 0, "too_close_to_tell": 4}, "mean_difference": -0.082, "mean_absolute_difference_as_percent_of_the_mean_size": 6.3, "mean_absolute_difference_in_changes_between_members_as_percent_of_their_mean_size": 37.0}, "PBEsol against r²SCAN+rVV10": {"on_each_member's_sign": {"agree": 5, "disagree": 0}, "on_each_pair's_order": {"agree": 7, "disagree": 0, "too_close_to_tell": 3}, "mean_difference": -0.092, "mean_absolute_difference_as_percent_of_the_mean_size": 7.1, "mean_absolute_difference_in_changes_between_members_as_percent_of_their_mean_size": 33.3}, "LDA against r²SCAN+rVV10": {"on_each_member's_sign": {"agree": 5, "disagree": 0}, "on_each_pair's_order": {"agree": 7, "disagree": 0, "too_close_to_tell": 3}, "mean_difference": 0.012, "mean_absolute_difference_as_percent_of_the_mean_size": 1.5, "mean_absolute_difference_in_changes_between_members_as_percent_of_their_mean_size": 44.4}, "HSE06 against r²SCAN+rVV10": {"on_each_member's_sign": {"agree": 5, "disagree": 0}, "on_each_pair's_order": {"agree": 6, "disagree": 1, "too_close_to_tell": 3}, "mean_difference": -0.156, "mean_absolute_difference_as_percent_of_the_mean_size": 13.2, "mean_absolute_difference_in_changes_between_members_as_percent_of_their_mean_size": 251.9}}}, {"quantity": "the wurtzite phase's d33 with its plane clamped, in pm/V", "methods_and_checks": ["DFT, for one domain at 0 K, from structures that the learned potential PET-MAD proposed. Each functional has its own relaxations. Against measurements, the constants d of stress-free cells in r²SCAN+rVV10 had errors of +71 to +122% (2 values) in ZnO and its alloys."], "members": [{"member": "n = 0 (Zn48O48)", "r²SCAN+rVV10": 5.95, "r²SCAN": 5.71, "PBEsol": 5.75, "LDA": 5.51, "HSE06": 5.3}, {"member": "n = 2 (Zn44Na2Al2O48)", "r²SCAN+rVV10": 6.1, "r²SCAN": 5.83, "PBEsol": 5.89, "LDA": 5.68, "HSE06": 5.42}, {"member": "n = 4 (Zn40Na4Al4O48)", "r²SCAN+rVV10": 7.05, "r²SCAN": 6.61, "PBEsol": 6.83, "LDA": 6.74, "HSE06": 6.0}, {"member": "n = 8 (Zn32Na8Al8O48)", "note": "Its own record lists a doubt. In PBEsol the wurtzite phase's gap is under 0.6 eV, where a functional's error in the gap can weigh heavily on the responses.", "r²SCAN+rVV10": 7.41, "r²SCAN": 6.8, "PBEsol": 6.91, "LDA": 7.15, "HSE06": 5.88}, {"member": "n = 12 (Zn24Na12Al12O48)", "r²SCAN+rVV10": 8.58, "r²SCAN": 8.16, "PBEsol": 8.42, "LDA": 8.47, "HSE06": 9.51}], "agreement": {"margin": 0.05, "all methods": {"on_each_member's_sign": {"agree": 5, "disagree": 0}, "on_each_pair's_order": {"agree": 9, "disagree": 1}}, "r²SCAN against r²SCAN+rVV10": {"on_each_member's_sign": {"agree": 5, "disagree": 0}, "on_each_pair's_order": {"agree": 10, "disagree": 0}, "mean_difference": -0.396, "mean_absolute_difference_as_percent_of_the_mean_size": 5.6, "mean_absolute_difference_in_changes_between_members_as_percent_of_their_mean_size": 13.9}, "PBEsol against r²SCAN+rVV10": {"on_each_member's_sign": {"agree": 5, "disagree": 0}, "on_each_pair's_order": {"agree": 10, "disagree": 0}, "mean_difference": -0.258, "mean_absolute_difference_as_percent_of_the_mean_size": 3.7, "mean_absolute_difference_in_changes_between_members_as_percent_of_their_mean_size": 10.7}, "LDA against r²SCAN+rVV10": {"on_each_member's_sign": {"agree": 5, "disagree": 0}, "on_each_pair's_order": {"agree": 10, "disagree": 0}, "mean_difference": -0.308, "mean_absolute_difference_as_percent_of_the_mean_size": 4.4, "mean_absolute_difference_in_changes_between_members_as_percent_of_their_mean_size": 12.5}, "HSE06 against r²SCAN+rVV10": {"on_each_member's_sign": {"agree": 5, "disagree": 0}, "on_each_pair's_order": {"agree": 9, "disagree": 1}, "mean_difference": -0.596, "mean_absolute_difference_as_percent_of_the_mean_size": 13.8, "mean_absolute_difference_in_changes_between_members_as_percent_of_their_mean_size": 81.0}}}, {"quantity": "the wurtzite phase's thickness coupling kt², in %", "methods_and_checks": ["DFT, for one domain at 0 K, from structures that the learned potential PET-MAD proposed. Each functional has its own relaxations. This quantity wasn't checked against measurements in ZnO."], "members": [{"member": "n = 0 (Zn48O48)", "r²SCAN+rVV10": 8.6, "r²SCAN": 7.8, "PBEsol": 6.9, "LDA": 7.5, "HSE06": 7.1}, {"member": "n = 2 (Zn44Na2Al2O48)", "r²SCAN+rVV10": 8.7, "r²SCAN": 7.9, "PBEsol": 7.1, "LDA": 7.8, "HSE06": 7.2}, {"member": "n = 4 (Zn40Na4Al4O48)", "r²SCAN+rVV10": 10.0, "r²SCAN": 8.8, "PBEsol": 8.3, "LDA": 9.3, "HSE06": 7.6}, {"member": "n = 8 (Zn32Na8Al8O48)", "note": "Its own record lists a doubt. In PBEsol the wurtzite phase's gap is under 0.6 eV, where a functional's error in the gap can weigh heavily on the responses.", "r²SCAN+rVV10": 10.2, "r²SCAN": 8.5, "PBEsol": 7.8, "LDA": 9.6, "HSE06": 6.5}, {"member": "n = 12 (Zn24Na12Al12O48)", "r²SCAN+rVV10": 13.0, "r²SCAN": 11.7, "PBEsol": 11.1, "LDA": 12.7, "HSE06": 14.5}], "agreement": {"margin": 0.15, "all methods": {"on_each_member's_sign": {"agree": 5, "disagree": 0}, "on_each_pair's_order": {"agree": 6, "disagree": 3, "too_close_to_tell": 1}}, "r²SCAN against r²SCAN+rVV10": {"on_each_member's_sign": {"agree": 5, "disagree": 0}, "on_each_pair's_order": {"agree": 8, "disagree": 1, "too_close_to_tell": 1}, "mean_difference": -1.16, "mean_absolute_difference_as_percent_of_the_mean_size": 11.5, "mean_absolute_difference_in_changes_between_members_as_percent_of_their_mean_size": 22.3}, "PBEsol against r²SCAN+rVV10": {"on_each_member's_sign": {"agree": 5, "disagree": 0}, "on_each_pair's_order": {"agree": 8, "disagree": 1, "too_close_to_tell": 1}, "mean_difference": -1.86, "mean_absolute_difference_as_percent_of_the_mean_size": 18.4, "mean_absolute_difference_in_changes_between_members_as_percent_of_their_mean_size": 17.5}, "LDA against r²SCAN+rVV10": {"on_each_member's_sign": {"agree": 5, "disagree": 0}, "on_each_pair's_order": {"agree": 9, "disagree": 0, "too_close_to_tell": 1}, "mean_difference": -0.72, "mean_absolute_difference_as_percent_of_the_mean_size": 7.1, "mean_absolute_difference_in_changes_between_members_as_percent_of_their_mean_size": 18.4}, "HSE06 against r²SCAN+rVV10": {"on_each_member's_sign": {"agree": 5, "disagree": 0}, "on_each_pair's_order": {"agree": 6, "disagree": 3, "too_close_to_tell": 1}, "mean_difference": -1.52, "mean_absolute_difference_as_percent_of_the_mean_size": 21.0, "mean_absolute_difference_in_changes_between_members_as_percent_of_their_mean_size": 109.7}}}, {"quantity": "the wurtzite phase's C33, in GPa", "methods_and_checks": ["DFT, for one domain at 0 K, from structures that the learned potential PET-MAD proposed. Each functional has its own relaxations. Against measurements, the stiffness of stress-free cells in r²SCAN+rVV10 had errors of −19 to +14% (5 values) in ZnO and its alloys."], "members": [{"member": "n = 0 (Zn48O48)", "r²SCAN+rVV10": 223.0, "r²SCAN": 221.0, "PBEsol": 217.0, "LDA": 239.0, "HSE06": 219.0}, {"member": "n = 2 (Zn44Na2Al2O48)", "r²SCAN+rVV10": 213.0, "r²SCAN": 211.0, "PBEsol": 206.0, "LDA": 227.0, "HSE06": 209.0}, {"member": "n = 4 (Zn40Na4Al4O48)", "r²SCAN+rVV10": 188.0, "r²SCAN": 187.0, "PBEsol": 182.0, "LDA": 200.0, "HSE06": 186.0}, {"member": "n = 8 (Zn32Na8Al8O48)", "note": "Its own record lists a doubt. In PBEsol the wurtzite phase's gap is under 0.6 eV, where a functional's error in the gap can weigh heavily on the responses.", "r²SCAN+rVV10": 164.0, "r²SCAN": 162.0, "PBEsol": 158.0, "LDA": 173.0, "HSE06": 159.0}, {"member": "n = 12 (Zn24Na12Al12O48)", "r²SCAN+rVV10": 154.0, "r²SCAN": 154.0, "PBEsol": 148.0, "LDA": 161.0, "HSE06": 144.0}], "agreement": {"margin": 1.5, "all methods": {"on_each_member's_sign": {"agree": 5, "disagree": 0}, "on_each_pair's_order": {"agree": 10, "disagree": 0}}, "r²SCAN against r²SCAN+rVV10": {"on_each_member's_sign": {"agree": 5, "disagree": 0}, "on_each_pair's_order": {"agree": 10, "disagree": 0}, "mean_difference": -1.4, "mean_absolute_difference_as_percent_of_the_mean_size": 0.7, "mean_absolute_difference_in_changes_between_members_as_percent_of_their_mean_size": 2.7}, "PBEsol against r²SCAN+rVV10": {"on_each_member's_sign": {"agree": 5, "disagree": 0}, "on_each_pair's_order": {"agree": 10, "disagree": 0}, "mean_difference": -6.2, "mean_absolute_difference_as_percent_of_the_mean_size": 3.3, "mean_absolute_difference_in_changes_between_members_as_percent_of_their_mean_size": 1.1}, "LDA against r²SCAN+rVV10": {"on_each_member's_sign": {"agree": 5, "disagree": 0}, "on_each_pair's_order": {"agree": 10, "disagree": 0}, "mean_difference": 11.6, "mean_absolute_difference_as_percent_of_the_mean_size": 6.2, "mean_absolute_difference_in_changes_between_members_as_percent_of_their_mean_size": 12.3}, "HSE06 against r²SCAN+rVV10": {"on_each_member's_sign": {"agree": 5, "disagree": 0}, "on_each_pair's_order": {"agree": 10, "disagree": 0}, "mean_difference": -5.0, "mean_absolute_difference_as_percent_of_the_mean_size": 2.7, "mean_absolute_difference_in_changes_between_members_as_percent_of_their_mean_size": 9.1}}}]}